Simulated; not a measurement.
{"material": "amorphous Sb₃₀Ge₁₄Se₄₀Te₁₆", "family": "infrared chalcogenide glasses", "design": {"base": "Se", "second": "Sb", "second_percent": 30, "third": "Ge", "third_percent": 14, "fourth": "Te", "fourth_percent": 16}, "nominal_atomic_percent": {"Ge": 14.0, "Sb": 30.0, "Se": 40.0, "Te": 16.0}, "method": "One cell of this glass, which learned potentials quenched from the melt and DFT then relaxed. One cell's values scatter about the glass's. The melts were cooled under a load, which was chosen to bring six trial glasses near their measured densities. So fast a quench leaves more disorder than a real glass has, and the composition may really crystallise or unmix. VASP then calculated the cells in r²SCAN+rVV10 at one k-point, without spin. A cell counts as relaxed if no force is over 0.15 eV/Å. A learned potential proposes how the ions follow a strain or a field, and directions in which it slides are pinned. That can leave one cell's modulus a fifth too high. The moduli are Voigt's averages, an upper bound. Neighbours are counted within 0.4 Å of the sum of their covalent radii but not across four-membered rings, and their means are over the atoms. The mean bond length averages each kind of bond's median. The formation energy is from the elements' crystals and molecules, whose runs had their own cutoff and k-meshes, with no correction. The electrons' responses are plain r²SCAN's. The spectrum is of independent electrons on a finer mesh, with the empty bands raised by HSE06's shift. Tauc's line is fitted where α is 100,000 to 400,000 per cm. The index is at 1550 nm, from that spectrum alone. The index leaves out the defects' absorption, below the Tauc gap or under 0.25 eV in r²SCAN. A nearly gapless cell's index can be a fifth from the others'.", "check_against_measurements": {"summary": "Against measurements on chalcogenide films and glasses, this method's mean error, and its root-mean-square error in a change, were: density 3% low and 4% (32 cases, and 1 with no value); Young's modulus 14% low and 20% (32 cases); index 7% high and 11% (18 cases); dielectric constant κ 4% high and 24% (8 cases, and 2 with no value); Tauc gap 22% low and 29% (27 cases). Over amorphous materials of all sorts, they were 1% high and 2% for 50 bond lengths, and 1% high and 13% for 53 coordination numbers. Between like materials the Tauc gap did no better than predicting no change. There were too few cases to judge dielectric constant κ. No formation energy or thermal conductivity was compared.", "properties": {"density": {"bar": "met", "least_change_taken_as_resolved": "10%"}, "Young's modulus": {"bar": "missed, with an error in a change of 20%, against a bar of 13% and 44% for predicting no change", "least_change_taken_as_resolved": "22%"}, "refractive index": {"bar": "missed, with an error in a change of 11%, against a bar of 3.5% and 22% for predicting no change", "least_change_taken_as_resolved": "13%"}, "mean bond length": {"bar": "missed, with an error in a change of 2.7% among films, against a bar of 2% and 22% for predicting no change", "least_change_taken_as_resolved": "4%"}, "mean coordination number": {"bar": "missed, with an error in a change of 13% (15% among films), against a bar of 10% and 69% for predicting no change", "least_change_taken_as_resolved": "17%"}}, "failed": {"Tauc gap, between like materials": "an error in a change of 29%, against a bar of 9% and 24% for predicting no change"}}, "atoms_in_the_cell": {"Ge": 14, "Sb": 30, "Se": 40, "Te": 16}, "density_g_per_cm3": 5.149, "youngs_modulus_gpa": 16.608, "mean_coordination": 2.64, "mean_bond_length_angstrom": 2.638, "formation_energy_ev_per_atom": -0.108, "static_dielectric_constant": 26.873, "refractive_index": 3.448, "tauc_gap_ev": 1.158, "bulk_modulus_gpa": 16.538, "shear_modulus_gpa": 6.231, "electronic_dielectric_constant": 10.579, "hse06_gap_between_levels_at_gamma_ev": 1.043, "failures": [], "structure_from_the_learned_potential": {"cubic_cell_side_angstrom": 14.642, "positions_angstrom": {"Ge": [[2.123, 6.864, 1.448], [3.399, 13.533, 4.45], [4.886, 8.083, 4.115], [13.306, 7.976, 2.438], [3.968, 5.321, 2.132], [10.182, 0.037, 7.249], [8.515, 8.241, 4.153], [2.636, 9.725, 3.638], [0.831, 4.2, 9.436], [0.716, 4.077, 13.532], [11.768, 11.329, 7.472], [13.144, 4.27, 10.547], [12.023, 8.307, 4.608], [6.859, 4.102, 13.149]], "Sb": [[7.176, 12.725, 2.381], [11.314, 5.774, 5.19], [13.902, 12.817, 13.822], [7.56, 6.364, 10.174], [10.721, 1.97, 4.028], [11.47, 0.466, 10.882], [5.143, 3.27, 9.858], [9.467, 10.693, 14.52], [13.154, 2.512, 1.493], [10.999, 13.697, 3.816], [2.558, 1.312, 6.906], [12.879, 7.97, 8.546], [5.35, 4.335, 5.74], [8.212, 0.55, 13.764], [1.403, 0.062, 11.324], [8.637, 6.361, 6.08], [14.546, 13.95, 3.816], [1.69, 12.57, 0.712], [6.168, 13.738, 7.649], [2.511, 10.414, 8.607], [1.725, 10.124, 13.818], [6.399, 10.271, 9.158], [6.266, 2.201, 2.137], [9.506, 11.173, 10.623], [9.948, 5.186, 2.646], [9.274, 10.52, 6.864], [12.391, 6.773, 13.685], [3.792, 12.111, 11.394], [9.518, 4.766, 11.693], [2.029, 6.763, 8.163]], "Se": [[4.232, 11.689, 3.262], [5.701, 14.524, 1.082], [7.975, 4.401, 4.272], [3.541, 3.916, 7.719], [4.294, 8.937, 9.846], [3.225, 8.961, 1.252], [8.451, 2.559, 0.795], [0.662, 11.862, 11.719], [4.23, 10.43, 13.225], [1.879, 13.193, 6.236], [2.287, 8.916, 6.55], [3.375, 14.169, 12.966], [1.023, 3.056, 1.015], [11.673, 6.193, 10.463], [9.847, 6.06, 13.901], [9.238, 14.559, 9.416], [10.053, 2.267, 6.492], [6.708, 9.723, 4.259], [5.375, 6.874, 6.238], [9.589, 13.516, 1.57], [6.957, 11.167, 0.31], [0.736, 7.167, 3.37], [3.261, 4.204, 4.094], [10.094, 12.564, 12.739], [10.485, 1.609, 13.013], [13.049, 14.512, 1.607], [10.268, 9.975, 4.332], [8.977, 13.387, 5.62], [6.432, 1.893, 12.207], [5.076, 11.413, 7.194], [12.707, 5.846, 1.488], [13.023, 3.898, 12.983], [5.423, 5.543, 11.509], [14.114, 0.618, 12.934], [5.838, 6.694, 2.341], [11.588, 2.717, 9.576], [9.113, 7.58, 1.972], [9.938, 8.257, 7.906], [0.286, 11.553, 2.739], [6.416, 12.306, 10.794]], "Te": [[13.574, 9.799, 6.21], [7.55, 4.019, 8.513], [0.143, 1.862, 8.28], [12.284, 10.816, 9.965], [1.291, 6.636, 13.62], [5.493, 0.3, 5.175], [2.235, 0.584, 2.873], [14.26, 5.832, 7.014], [12.899, 9.476, 0.39], [2.209, 3.008, 11.655], [9.055, 8.939, 12.236], [4.567, 3.567, 0.219], [13.487, 2.585, 4.299], [12.618, 13.774, 7.107], [0.742, 8.466, 10.104], [4.042, 0.284, 9.109]]}}, "structure_relaxed_by_dft": {"cubic_cell_side_angstrom": 14.71, "positions_angstrom": {"Ge": [[2.052, 6.977, 1.521], [3.593, 13.595, 4.328], [4.714, 7.912, 4.359], [13.212, 8.138, 2.359], [3.504, 5.125, 2.327], [10.178, 14.689, 7.257], [8.418, 8.227, 4.339], [2.577, 10.09, 3.528], [0.971, 4.262, 9.619], [0.543, 4.078, 13.733], [12.003, 11.475, 7.432], [13.29, 4.333, 10.534], [12.044, 8.587, 4.57], [6.841, 4.388, 13.385]], "Sb": [[7.29, 12.828, 2.361], [11.49, 6.118, 5.369], [13.987, 12.796, 13.734], [7.435, 6.451, 10.251], [10.377, 1.784, 4.016], [11.535, 0.542, 10.813], [5.191, 3.33, 10.109], [9.508, 10.963, 14.428], [12.881, 2.301, 1.406], [11.194, 13.722, 3.689], [2.845, 1.502, 7.062], [13.246, 7.901, 8.578], [5.261, 4.463, 5.23], [8.163, 0.771, 13.703], [1.554, 0.19, 11.416], [8.799, 6.482, 6.379], [0.17, 13.491, 4.151], [1.784, 12.779, 0.518], [6.306, 13.706, 7.649], [2.503, 10.253, 8.585], [1.841, 10.238, 13.862], [6.479, 10.259, 8.961], [6.343, 2.361, 2.185], [9.774, 11.111, 10.493], [10.205, 5.263, 2.89], [9.446, 10.666, 7.006], [12.207, 6.939, 13.707], [3.889, 12.064, 11.324], [9.155, 4.784, 11.826], [2.352, 6.631, 8.239]], "Se": [[4.275, 11.892, 2.845], [5.804, 0.013, 1.217], [8.33, 4.469, 4.618], [3.823, 3.86, 7.607], [4.453, 8.88, 9.724], [3.382, 8.956, 1.346], [8.38, 2.878, 0.565], [0.761, 11.777, 11.767], [4.308, 10.288, 13.097], [2.095, 12.768, 5.973], [2.4, 8.746, 6.528], [3.56, 14.077, 12.994], [0.675, 3.025, 1.144], [11.961, 6.329, 10.249], [9.744, 6.181, 14.048], [9.281, 14.595, 9.46], [9.822, 2.174, 6.512], [6.536, 9.603, 4.176], [5.488, 6.734, 6.437], [9.644, 13.724, 1.543], [6.973, 11.443, 0.184], [0.61, 7.559, 3.367], [2.701, 4.46, 4.448], [10.03, 12.731, 12.53], [10.49, 1.707, 12.921], [13.139, 14.424, 1.756], [10.092, 10.074, 4.441], [9.019, 13.35, 5.669], [6.165, 2.097, 12.486], [5.069, 11.461, 7.106], [12.786, 5.989, 1.415], [12.996, 3.977, 12.963], [5.138, 5.668, 11.371], [14.205, 0.57, 12.956], [5.669, 6.005, 2.813], [11.749, 2.795, 9.492], [9.014, 7.458, 2.172], [10.18, 8.464, 8.158], [0.476, 11.428, 2.49], [6.485, 12.241, 10.7]], "Te": [[13.698, 10.147, 5.914], [7.731, 3.9, 8.964], [0.42, 1.905, 8.473], [12.568, 10.93, 9.942], [1.269, 6.599, 13.762], [5.625, 0.269, 5.192], [2.047, 0.587, 3.114], [14.611, 5.688, 7.153], [12.791, 9.592, 0.295], [2.223, 3.005, 11.99], [9.386, 8.976, 12.285], [4.143, 3.234, 0.621], [13.0, 2.816, 4.159], [12.686, 13.997, 7.191], [0.962, 8.28, 10.233], [4.308, 0.262, 9.185]]}}, "run_times": ["melt and quench on a learned NEP in LAMMPS, and an anneal on PET-MAD-S 1.6, 6 runs (100 atoms): 1,017 to 1,282 s each on 4 vCPUs (AMD EPYC).", "r²SCAN+rVV10 relaxation in VASP, 6 runs (100 atoms): 1,000 to 2,300 s each on 16 vCPUs (AMD EPYC).", "r²SCAN response to a field in VASP, 3 runs (100 atoms): 1,826 to 3,562 s each on 16 vCPUs (AMD EPYC).", "r²SCAN+rVV10 force constants in VASP, 3 runs (100 atoms): 627 to 755 s each on 16 vCPUs (AMD EPYC).", "r²SCAN+rVV10 elastic constants in VASP, 6 runs (100 atoms): 894 to 1,393 s each on 16 vCPUs (AMD EPYC).", "HSE06 levels in VASP, 4 runs (100 atoms): 205 to 322 s each on 16 vCPUs (AMD EPYC, Intel Xeon).", "r²SCAN optical spectrum in VASP, 4 runs (100 atoms): 634 to 826 s each on 16 vCPUs (AMD EPYC, Intel Xeon).", "r²SCAN response to a field in VASP, with no result: 9,199 s on 16 vCPUs (AMD EPYC)."]}